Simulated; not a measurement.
{"formula": "C36H28N2NiO2", "space_group": "P-1", "property": "relaxed structure and formation energy", "method": {"name": "r²SCAN+rVV10", "program": "dft", "known_error": "On molecular and organic crystals with hydrogen in our tests, none with a Hubbard U, it put 14 formation energies 0.1 eV per atom below their measured enthalpies, and made volumes 5% too small, on average. Its competing phases and elements may have used any of our builds. Put on one zero, their energies agreed within 0.13 meV per atom in nine of ten, but about one magnetic run in fifty ended in another state."}, "notes": ["The hull is built from a list of measured and predicted phases of these elements, in the same method. Most of those were relaxed by a learned potential and then loosely by DFT, which in a few left the potential's cell as it was.", "In our tests the cohesive energies of 22 transition metals missed by 0.4 eV per atom on average, and a compound carries its elements' errors in proportion.", "The formation energy leaves out zero-point energy, which matters with so much hydrogen.", "The cohesive energy is relative to free atoms, and not to free molecules.", "An organic compound can lie far above the hull and still keep, since its bonds change only over high barriers.", "The groups are judged by their atoms' distances, and leave out bonds to metals.", "A label such as H1 counts that element's sites, in the structure's order.", "The formation energy is relative to N₂ molecules, H₂ molecules, ferromagnetic fcc Ni, graphite and O₂ molecules.", "Our list of phases has no other structure of this formula, so none was compared."], "caution": "Some of these results are doubtful; see the notes after them.", "values": {"formation_energy_eV_per_atom": -0.055, "energy_above_hull_meV_per_atom": 166, "cohesive_energy_eV_per_atom": 5.32, "band_gap_eV": 1.72, "gap_is_direct": true, "least_direct_gap_eV": 1.72, "density_g_per_cm3": 1.48, "volume_Å3_per_atom": 9.42, "magnetic_order": "none", "covalent_groups_of_non_metals_per_formula_unit": {"C18H14NO": 2}, "dimensions_of_bonding": 0, "is_polar": false, "nearest_neighbours_Å": {"H–C": 1.08, "C–O": 1.29, "N–C": 1.31, "C–C": 1.36, "Ni–O": 1.82}, "neighbours": {"N": "2 C at 1.31 and 1.43 Å (115° apart) and 1 Ni at 1.87 Å", "H1, H2, H3, H4, H5, H6, H7, H8, H9, H10, H11, H12, H13 and H14": "1 C at 1.08 to 1.09 Å", "Ni": "2 O at 1.82 Å and 2 N at 1.87 Å [NiO₂N₂ square]", "C1, C3, C5 and C15": "3 C at 1.39 to 1.50 Å", "C2, C6, C8, C9, C10, C11, C13, C14, C16 and C17": "1 H at 1.08 to 1.09 Å and 2 C at 1.36 to 1.43 Å (C–C–C 119 to 122°)", "C4": "1 O at 1.29 Å and 2 C at 1.41 and 1.43 Å", "C7": "1 H at 1.09 Å, 1 N at 1.31 Å and 1 C at 1.41 Å (N–C–C 127°)", "C12": "2 C at 1.39 Å and 1 N at 1.43 Å", "C18": "3 H at 1.09 Å and 1 C at 1.50 Å", "O": "1 C at 1.29 Å and 1 Ni at 1.82 Å (C–O–Ni 129°)"}, "lowest_mixture_of_other_formulas": [{"formula": "C", "share_of_atoms": 0.457}, {"formula": "CH4", "space_group": "I-43m", "share_of_atoms": 0.326, "formation_energy_eV_per_atom": -0.258, "structure_is_from": "the Materials Project"}, {"formula": "NH3·H2O", "space_group": "Pbca", "share_of_atoms": 0.203, "formation_energy_eV_per_atom": -0.675}, {"formula": "Ni", "share_of_atoms": 0.015}], "energy_above_that_mixture_meV_per_atom": 166}, "structure": {"cell": {"a": 7.202, "b": 9.353, "c": 10.409, "alpha": 102.29, "beta": 95.08, "gamma": 106.05}, "sites": [["N", "2i", 0.1386, 0.9413, 0.8645], ["H", "2i", 0.031, 0.3436, 0.1184], ["H", "2i", 0.0568, 0.6209, 0.5741], ["H", "2i", 0.1226, 0.4487, 0.8651], ["H", "2i", 0.2371, 0.3662, 0.3239], ["H", "2i", 0.2619, 0.6729, 0.4073], ["H", "2i", 0.2565, 0.9647, 0.6968], ["H", "2i", 0.3345, 0.7803, 0.2125], ["H", "2i", 0.3261, 0.231, 0.1456], ["H", "2i", 0.3763, 0.1037, 0.5868], ["H", "2i", 0.3484, 0.4945, 0.1096], ["H", "2i", 0.4483, 0.2236, 0.4038], ["H", "2i", 0.4199, 0.3696, 0.8751], ["H", "2i", 0.4802, 0.0277, 0.1346], ["H", "2i", 0.505, 0.4197, 0.7325], ["Ni", "1a", 0, 0, 0], ["C", "2i", -0.0058, 0.2527, 0.5687], ["C", "2i", 0.0396, 0.3205, 0.4623], ["C", "2i", 0.0685, 0.1065, 0.7274], ["C", "2i", 0.0908, 0.8714, 0.2093], ["C", "2i", 0.1155, 0.1719, 0.6165], ["C", "2i", 0.1227, 0.6791, 0.8727], ["C", "2i", 0.1633, 1.004, 0.7637], ["C", "2i", 0.1708, 0.7346, 0.3692], ["C", "2i", 0.2122, 0.7935, 0.2625], ["C", "2i", 0.2024, 0.3124, 0.4048], ["C", "2i", 0.2102, 0.5634, 0.8643], ["C", "2i", 0.2318, 0.8258, 0.8678], ["C", "2i", 0.2788, 0.1629, 0.5534], ["C", "2i", 0.3216, 0.232, 0.4505], ["C", "2i", 0.4086, 0.5916, 0.8539], ["C", "2i", 0.4308, 0.857, 0.8622], ["C", "2i", 0.4824, 0.2591, 0.1435], ["C", "2i", 0.4986, 0.5348, 0.1621], ["O", "2i", 0.1376, 0.9205, 0.1059]], "relaxed_in": "r²SCAN+rVV10", "before_relaxation": {"source": "a measured one from the Crystallography Open Database", "space_group": "P-1", "cell": {"a": 7.116, "b": 9.995, "c": 10.58, "alpha": 103.06, "beta": 96.33, "gamma": 103.49}, "sites": [["N", "2i", 0.1383, 0.9396, 0.8642], ["H", "2i", 0.0071, 0.3221, 0.1267], ["H", "2i", 0.0257, 0.6323, 0.5442], ["H", "2i", 0.1373, 0.4918, 0.8548], ["H", "2i", 0.2374, 0.3406, 0.3594], ["H", "2i", 0.239, 0.6806, 0.3817], ["H", "2i", 0.243, 0.9666, 0.7103], ["H", "2i", 0.311, 0.7741, 0.2125], ["H", "2i", 0.3494, 0.2446, 0.1477], ["H", "2i", 0.3518, 0.0889, 0.5864], ["H", "2i", 0.3635, 0.4877, 0.1285], ["H", "2i", 0.4261, 0.1976, 0.4232], ["H", "2i", 0.4327, 0.4079, 0.8679], ["H", "2i", 0.4929, 0.0588, 0.1347], ["H", "2i", 0.4938, 0.4381, 0.7371], ["Ni", "1a", 0, 0, 0], ["C", "2i", 0, 0.2468, 0.5843], ["C", "2i", 0.0502, 0.312, 0.4832], ["C", "2i", 0.0667, 0.0994, 0.7333], ["C", "2i", 0.0881, 0.8729, 0.2032], ["C", "2i", 0.1162, 0.1615, 0.6263], ["C", "2i", 0.1248, 0.6932, 0.8659], ["C", "2i", 0.1593, 0.9964, 0.7654], ["C", "2i", 0.1607, 0.7339, 0.3524], ["C", "2i", 0.2044, 0.7897, 0.2514], ["C", "2i", 0.2059, 0.2955, 0.4251], ["C", "2i", 0.2122, 0.5819, 0.856], ["C", "2i", 0.233, 0.8269, 0.8647], ["C", "2i", 0.2749, 0.1453, 0.5619], ["C", "2i", 0.3198, 0.2103, 0.4639], ["C", "2i", 0.4089, 0.6028, 0.848], ["C", "2i", 0.4313, 0.8506, 0.8619], ["C", "2i", 0.4832, 0.2614, 0.1462], ["C", "2i", 0.4985, 0.5211, 0.1706], ["O", "2i", 0.1394, 0.9213, 0.1042]]}}, "measured": ["Measured at an unlisted temperature: a = 7.116 Å, b = 9.995 Å, c = 10.580 Å, α = 103.06°, β = 96.33° and γ = 103.49° (Wang et al., Acta Crystallographica E, 2011; COD 2229752). The relaxed volume is 7.4% smaller. In the measured cell, the relaxed fractional coordinates put the farthest atom 0.50 Å from its measured place."], "notes_on_the_results": {"notes": ["DFT reaches this structure both by itself and after a learned potential has taken the relaxation's first steps. No distortion of lower symmetry was looked for, except any that an order of spins or orbitals brings, so the crystal may be unstable against one.", "Its volume ends 7% smaller and its cell's b ends 6% shorter than in the measured structure from which it began. The calculation leaves out thermal and zero-point expansion.", "The strongest bonds, judged by their lengths, form separate NiC₃₆O₂N₂H₂₈ groups, and the shortest contact between those is H–H at 2.26 Å. Between atoms other than H it is C–O at 3.17 Å.", "No moments survive from a start with parallel spins.", "The band gap is direct, at the zone-boundary point k = (0, 0.5, 0). The valence bands are as high at the zone-boundary point k = (0.5, −0.5, 0), to within 0.01 eV. Here k is in the reciprocal axes of the conventional cell.", "In our tests on crystals of molecules, so narrow a gap in r²SCAN+rVV10 was typically 40 to 50% narrower than HSE06's."]}, "run_times": {"relaxation_and_ground_state": ["The learned potential PET-OMat, first guess at the structure, which DFT may not use (69 atoms): 24 s on 4 vCPUs (Intel Xeon).", "r²SCAN+rVV10 single point, 2 runs (69 atoms, spin-polarised): 20 s (16 k-points) and 27 s (12 k-points) on 16 vCPUs (Intel Xeon).", "r²SCAN+rVV10 relaxation, 6 runs (69 atoms): from 8 s (12 k-points, 2 steps) to 2.9 min (36 k-points, spin-polarised, 20 steps) on 16 vCPUs, summing to 6.4 min.", "r²SCAN+rVV10 single point with band energies, 2 runs (69 atoms, 16 k-points): 11 s (bands at 14 k-points) and 20 s (bands at 80 k-points) on 16 vCPUs (AMD EPYC).", "Together these used 2.1 vCPU-hours."]}}